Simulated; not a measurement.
{"formula": "Ca2LaAgF8", "space_group": "I4/mmm", "property": "elastic stiffness", "method": {"name": "r²SCAN, from the stresses under strains of about 1% with the atoms relaxed, at 0 K", "program": "dft", "known_error": "In our tests of r²SCAN on semiconductors and insulators without moments, the bulk modulus was typically 6% from the measured one (167 crystals), and the shear modulus 4%, mostly too high (57)."}, "notes": ["The constants are the independent ones, in Voigt's notation, with x along a and y in the plane of a and b.", "The first three moduli are a polycrystal's, as Hill's means of Reuss's and Voigt's bounds, and they give the sound speeds and the Debye temperature. The hydrostatic bulk modulus is a single crystal's, in the limit of zero pressure. The minimum conductivity is Cahill's estimate of what vibrations alone would carry in the same solid fully disordered, at high temperature, and isn't the crystal's.", "An elastically stable crystal can still have unstable vibrations.", "The remaining notes are on the crystal's structure and ground state.", "r²SCAN puts Cu's and Ag's filled d levels too high, so such a compound's gap is typically 1 to 2 eV too narrow, and can close."], "values": {"bulk_modulus_GPa": 82.7, "shear_modulus_GPa": 32.0, "young_modulus_GPa": 85.1, "poisson_ratio": 0.33, "elastically_stable": true, "elastic_constants_GPa": {"C11": 129, "C12": 50.5, "C13": 58.4, "C33": 155, "C44": 29.4, "C66": 23.4}, "density_g_per_cm3": 4.53, "hydrostatic_bulk_modulus_GPa": 82.2, "bulk_modulus_bounds_GPa": [82.2, 83.1], "shear_modulus_bounds_GPa": [31.2, 32.9], "universal_anisotropy_index": 0.28, "bulk_over_shear_modulus": 2.58, "young_moduli_along_x_y_z_GPa": [99.9, 99.9, 117], "linear_compressibilities_along_x_y_z_per_TPa": [4.58, 4.58, 3.01], "longitudinal_sound_speed_km_per_s": 5.26, "transverse_sound_speed_km_per_s": 2.66, "mean_sound_speed_km_per_s": 2.98, "debye_temperature_K": 363, "minimum_lattice_thermal_conductivity_W_per_m_K": 0.98}, "structure": {"cell": {"a": 5.569, "c": 11.314}, "sites": [["Ag", "2a", 0, 0, 0], ["Ca", "4d", 0, 0.5, 0.25], ["La", "2b", 0, 0, 0.5], ["F", "16m", 0.2421, 0.2421, 0.3681]], "relaxed_in": "r²SCAN", "starting_structure": "a calculated one, made by putting other elements into a structure from the Materials Project or the Crystallography Open Database and relaxing it with the learned potential PET-OMat"}, "ground_state": {"method": "r²SCAN", "program": "dft", "energy_above_hull_meV_per_atom": 38, "magnetic_order": "none"}, "run_times": {"this_property": ["r²SCAN relaxation in a fixed cell for the elastic constants, 4 runs (12 atoms, 147 k-points, 3 steps): 8 to 11 s each on 16 vCPUs (AMD EPYC), summing to 38 s."]}}